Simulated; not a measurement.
{"formula": "CsB3O3F2(OH)2", "space_group": "P2_1/c", "property": "spin–orbit splittings at the band edges", "method": {"name": "r²SCAN with spin–orbit coupling", "program": "dft", "known_error": "In our tests on 11 semiconductors with no atom heavier than tellurium, r²SCAN's split-off energies were typically 5% under the measured ones (in Carrier and Wei, arXiv:cond-mat/0403409), while its gaps are usually too narrow, and its spin splittings have had only one test against measurement (Sakano et al., arXiv:1205.3005)."}, "notes": ["The bands, and so the gap, were made self-consistent with spin–orbit coupling, with no atom moved.", "The crystal has an inversion, which with time reversal keeps every level twofold, so no band's spins are split.", "The remaining notes are on the crystal's structure and ground state.", "The gap in r²SCAN is typically 20 to 30% too narrow, by our tests."], "structure": {"cell": {"a": 7.523, "b": 5.866, "c": 15.532, "beta": 99.46}, "sites": [["Cs", "4e", 0.0872, 0.2129, 0.1157], ["H", "4e", 0.3394, 0.5449, 0.4846], ["H", "4e", 0.3606, 0.616, 0.2903], ["B", "4e", 0.2269, 0.222, 0.3686], ["B", "4e", 0.4295, 0.5846, 0.8411], ["B", "4e", 0.4504, 0.723, 0.0666], ["O", "4e", 0.261, 0.005, 0.331], ["O", "4e", 0.3054, 0.6795, 0.5163], ["O", "4e", 0.3795, 0.1922, 0.9301], ["O", "4e", 0.423, 0.5296, 0.1131], ["O", "4e", 0.4669, 0.7072, 0.3092], ["F", "4e", 0.0755, 0.2077, 0.4114], ["F", "4e", 0.1822, 0.1104, 0.8008]], "relaxed_in": "r²SCAN", "starting_structure": "a measured one from the Crystallography Open Database"}, "values": {"r²SCAN_gap_without_the_coupling_eV": 6.84, "r²SCAN_gap_with_the_coupling_eV": 6.84, "valence_top_at": "Γ", "conduction_bottom_at": "Γ", "valence_spin_splitting_meV": 0, "valence_spin_splitting_coefficient_α_eV_Å": 0, "conduction_spin_splitting_meV": 0, "conduction_spin_splitting_coefficient_α_eV_Å": 0}, "ground_state": {"method": "r²SCAN", "program": "dft", "energy_above_hull_meV_per_atom": 0, "magnetic_order": "none"}, "notes_on_the_results": {"notes": ["Without the coupling, neither edge is a threefold level that lies clear of the other bands, so no split-off energy is given."]}, "run_times": {"this_property": ["r²SCAN+SOC single point with band energies (52 atoms, 18 k-points, with a search for the band edges over many further k-points): 40 s on 16 vCPUs (AMD EPYC)."]}}